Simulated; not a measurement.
{"formula": "NpAu2Si2", "space_group": "I4/mmm", "property": "electric field gradients and quadrupole couplings", "method": {"name": "r²SCAN", "program": "dft", "known_error": "These runs use the DFT code's usual PAW data, as the ground state did."}, "notes": ["The gradients are for atoms at rest. Vzz is the tensor's principal value of largest size. A coupling is the size of eQVzz/h, for the isotope's tabulated quadrupole moment Q (Stone, IAEA, INDC(NDS)-0833, 2021).", "Spin–orbit coupling is left out, which can move the gradients at and beside Np and Au. In our tests it moved some heavy elements' by next to nothing, and Bi's in Bi₂Se₃ by over half.", "The gradients are those of the magnetic state, whose order, uneven filling of the orbitals or slight distortion can give a site a gradient or an asymmetry that the structure's symmetry forbids. Where it makes a site's atoms differ, the largest is given. An NQR line leaves out the hyperfine field of that order, which would split it.", "The remaining notes are on the crystal's structure and ground state.", "A partly filled 5f shell has several states in r²SCAN, and a calculation can end in one that is up to 0.1 eV per atom above the lowest, with another gap and another ranking of the magnetic orders. In our tests, r²SCAN's volumes for metals with moments on uranium, plutonium or americium ran from 6% too small to 15% too large.", "The ground state's moments on neptunium are the spins alone, without the orbital moments that spin–orbit coupling brings. The real moments on neptunium, and their order, may be quite different, and in many such metals they vanish.", "DFT can miss strong correlation in the 5f bands of neptunium, so the real states at the Fermi level may be quite different.", "r²SCAN can give a metal moments that are too large, or that the real one lacks, and can choose the wrong order."], "caution": "Some of these results are doubtful; see the notes after them.", "structure": {"cell": {"a": 4.276, "c": 10.286}, "sites": [["Np", "2a", 0, 0, 0], ["Au", "4d", 0, 0.5, 0.25], ["Si", "4e", 0, 0, 0.3877]], "relaxed_in": "r²SCAN", "starting_structure": "a measured one from the Crystallography Open Database"}, "values": {"sites": {"Np": {"Vzz_1e21_V_per_m2": null}, "Au": {"Vzz_1e21_V_per_m2": -13.5, "asymmetry": 0.09, "Vzz_axis": "along c", "isotope": "197Au", "quadrupole_coupling_size_MHz": 179, "highest_NQR_line_MHz": 89.7}, "Si": {"Vzz_1e21_V_per_m2": 0.84, "asymmetry": 0.08}}}, "ground_state": {"method": "r²SCAN", "program": "dft", "energy_above_hull_meV_per_atom": 0, "magnetic_order": "antiferromagnetic"}, "notes_on_the_results": {"notes": ["In 10²¹ V/m², Vzz comes out as +2.74 (asymmetry 0.78) at Np. That isn't given as a value, since the f shell may be partly filled, and this calculation can't be relied on for which of its orbitals are filled.", "The gradient at Au is less sure than the known error says. Those of linear gold(I) were 11 to 38% too small, and those of square-planar gold(III) up to 1.9 mm/s off, most of all where the measured one is near zero.", "At Si, a coarser mesh of k-points may change the gradient by up to a quarter, or by 0.04 × 10²¹ V/m² where it is small.", "The remaining notes are on the crystal's structure and ground state.", "In its magnetic order, a distortion shifts atoms by up to 0.02 Å, which is averaged out in the structure that is given.", "We don't give the band gap with spin–orbit coupling, which is in doubt."]}, "run_times": {"this_property": ["r²SCAN single point with electric field gradients, 3 runs (10 atoms, 2,304 k-points, spin-polarised): 5.2 to 12 min each on 16 vCPUs (Intel Xeon), summing to 24 min.", "r²SCAN search for the lowest filling of the orbitals with electric field gradients (10 atoms, 2,304 k-points, spin-polarised): 27 min on 16 vCPUs (Intel Xeon).", "r²SCAN single point with electric field gradients on a coarser k-mesh as a check, 3 runs (10 atoms, 1,080 k-points, spin-polarised): 2.4 to 3.3 min each on 16 vCPUs (Intel Xeon), summing to 8.6 min.", "r²SCAN search for the lowest filling of the orbitals with electric field gradients on a coarser k-mesh as a check (10 atoms, 1,080 k-points, spin-polarised): 15 min on 16 vCPUs (Intel Xeon).", "Together these used 20 vCPU-hours."]}}